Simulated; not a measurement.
{"formula": "InGaP2", "space_group": "R3m", "property": "point defect", "of": {"defect": "Mg on Ga's site"}, "method": {"name": "r²SCAN supercell at one k-point, searched from several starting structures in PBEsol, corrected for its size, and set against HSE06's band edges", "program": "VASP 6.6.1, with our DFT code for the band edges and the permittivity, and pydefect 0.10.1 for the correction", "known_error": "Twenty-four acceptors' levels were 0.26 eV from measured ones on average, and mostly too deep; formation energies were 0.5 eV off for Schottky and Frenkel pairs, nearly all in halides, and a like calculation of neutral oxygen vacancies was 0.8 eV off."}, "notes": ["Charges from +1 to −1 were calculated, in a supercell of 48 atoms whose images lie 10.6 Å apart. There, at one mean-value k-point, away from Γ, VASP relaxed eight defect structures with PBEsol, and then, with r²SCAN, the best at each charge that the defect held. A relaxation stops, often at its first step in the second functional, once it is predicted to gain under 4 meV more in the first or 8 meV in the second, and that gain is counted. One that runs out of steps may have up to 50 meV left. The size correction (after Kumagai and Oba) uses a static permittivity of 12.2 to 12.4 by axis.", "Only the nearest neighbours are listed, so longer bonds may be left out."], "caution": "Some of these results are doubtful; see the notes after them.", "structure": {"cell": {"a": 4.014, "c": 19.761}, "sites": [["In", "3a", 0, 0, 0], ["Ga", "3a", 0, 0, 0.4997], ["P", "3a", 0, 0, 0.1293], ["P", "3a", 0, 0, 0.6187]], "relaxed_in": "r²SCAN", "starting_structure": "a calculated one from the Materials Project"}, "values": {"host_band_gap_eV": 1.49, "stable_charges": [0, -1], "transition_levels": [{"charges": "0/-1", "above_valence_band_eV": 0.04, "below_conduction_band_eV": 1.45, "kind": "shallow acceptor"}], "formation_energy_with_fermi_level_at_valence_band_top_eV": {"0": 0.92, "-1": 0.96}, "formation_energy_with_fermi_level_in_mid_gap_eV": 0.21, "growth_for_these_energies": {"favours_the_defect": "most", "chemical_potentials_from_elements_at_0_K_eV": {"Mg": -1.25, "Ga": -0.86}, "in_equilibrium_with": ["the phases into which the crystal would decompose, in its place", "solid GaP from the Materials Project", "solid Mg₃P₂ from the Materials Project", "solid MgP₄ from the Materials Project"]}}, "ground_state": {"method": "r²SCAN", "program": "our DFT code", "energy_above_hull_meV_per_atom": 42, "magnetic_order": "none"}, "notes_on_the_results": {"notes": ["Aligned by the mean electrostatic potential, HSE06's valence-band top lies 0.25 eV below r²SCAN's, and its conduction-band bottom 0.17 eV above r²SCAN's, whose gap is 1.07 eV with the supercell's settings. Unless it is said below, a deep level stays put while those edges move, so its depth changes by that edge's shift.", "The level (0/−1) is shallow: no deeper state of its hole was found by a search that began in PBEsol, and a hydrogen-like model with a calculated band mass of 0.44 free-electron masses binds it by roughly 0.039 eV.", "At a charge of −1, it has 4 P at 2.46 to 2.52 Å, where Ga had 4 P at 2.35 to 2.43 Å.", "These energies put the crystal 42 meV per atom above its competing phases of other formulas, so it is taken as level with them, which narrows the chemical potentials' range or fixes them.", "With the Fermi level less than 0.53 eV below the conduction-band bottom its energy is below zero, so it would form until it had pushed the Fermi level back.", "The remaining notes are on the crystal's structure and ground state.", "Another structure of this formula, one from Alexandria in space group I-42d, lies 30 meV per atom below the crystal.", "At its size, the gap in r²SCAN is typically 20 to 40% too narrow, by our tests, and can be under half the real one."]}, "run_times": {"this_property": ["Our DFT code, r²SCAN single point (4 atoms, 108 k-points): 6 s on 4 vCPUs (AMD EPYC).", "Our DFT code, HSE06 single point with band energies (4 atoms, 196 k-points, bands at 1 k-point): 26 s on 16 vCPUs (AMD EPYC).", "Our DFT code, r²SCAN single point with band energies (4 atoms, 196 k-points, bands at 4 k-points): 5 s on 4 vCPUs (AMD EPYC).", "Our DFT code, r²SCAN DFPT Γ-point phonons, permittivity and Born charges with their ground state (4 atoms, 256 k-points, 864-point k-mesh for the density and further k-points of its own for the field's response): 25 s on 16 vCPUs (AMD EPYC).", "pydefect, finite-size charge corrections, 7 runs: 2 to 3 s each on 4 vCPUs (AMD EPYC), summing to 20 s.", "Its runs, timed or not, include those on the perfect crystal, and any on an element, but not those behind its hull of competing phases."]}}